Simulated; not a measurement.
{"formula": "Ba2ZnWO6", "space_group": "Fm-3m", "property": "the gap in a hybrid made for molecules, with unscreened exchange at long range", "method": {"name": "a long-range corrected hybrid, starting from the crystal as relaxed in r²SCAN", "program": "dft", "settings": {"hybrid": "LC-wPBE"}, "run_in": "LC-ωPBE", "as_run": ["The DFT code calculated the crystal as relaxed in r²SCAN, with no atom moved, in LC-ωPBE, which has no exact exchange at short range and 100% at long range, on PBE."], "in_general": "CAM-B3LYP (Yanai et al., 2004) and LC-ωPBE (Vydrov and Scuseria, 2006) lack a crystal's screening. Spin–orbit coupling and zero-point motion are left out. Allowing for those, in our tests CAM-B3LYP's gaps were 1 to 3 eV too wide in semiconductors and main-group oxides, and LC-ωPBE's 4 to 5, reaching 5 and 7 with partly filled d shells. CAM-B3LYP was within about 1 eV in alkali halides and alkaline-earth fluorides. The DFT code gives the levels and the moments. Our own scripts find the band edges, taking levels between the k-mesh's points from a like hybrid of shorter range."}, "notes": ["The DFT code calculated the crystal as relaxed in r²SCAN, with no atom moved, in LC-ωPBE, which has no exact exchange at short range and 100% at long range, on PBE."], "values": {"band_gap_by_LC-ωPBE_in_eV": 9.8}, "structure": {"cell": {"a": 8.126}, "sites": [["Ba", "8c", 0.25, 0.25, 0.25], ["Zn", "4a", 0, 0, 0], ["W", "4b", 0.5, 0.5, 0.5], ["O", "24e", 0.2627, 0, 0]], "relaxed_in": "r²SCAN", "starting_structure": "a calculated one from the Materials Project"}, "notes_on_the_results": {"notes": ["Band gap (LC-ωPBE): 9.80 eV, indirect, from a point near k = (0.44, 0.44, 0.05) to X. The least direct gap is 10.03 eV, at X. r²SCAN's own gap is 3.43 eV, and its least direct gap is 3.54 eV. Here k is in the reciprocal axes of the conventional cell."]}, "run_times": {"this_calculation": ["LC-ωPBE single point (10 atoms, 4×4×4 k-mesh): 11 s on 16 vCPUs (AMD EPYC).", "The DFT code, double-range-separated hybrid single point with band energies (10 atoms, 4×4×4 k-mesh, bands at 1 k-point): 12 s on 16 vCPUs (AMD EPYC).", "Together these used 6.1 vCPU-minutes."]}}